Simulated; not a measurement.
{"formula": "ErWO4Br", "space_group": "P-1", "property": "refractive index and optical absorption", "method": {"name": "r²SCAN by independent particles, moved to HSE06's gap, without excitons, local fields, phonons or spin–orbit coupling", "program": "our DFT code", "known_error": "We have no test with 4f electrons held in the core, and in our tests on 54 other crystals with direct gaps over 1.2 eV, it missed the refractive index measured below the gap by 3% on average."}, "notes": ["If p, d or f levels of W form a band edge, spin–orbit coupling mixes them, which can brighten a weak or forbidden transition, though not one that parity forbids. The 4f electrons of Er are held in the core, so every transition from or to them is missing, and the real crystal can absorb light below these onsets.", "The onsets share the error of HSE06's gap. In our tests on 25 oxides of early transition metals to which it gave 2 to 4 eV, HSE06 missed the measured gap, mostly an edge of absorption, by 0.4 eV on average, and was usually too wide.", "Coordinates of k are in the reciprocal axes of the conventional cell.", "The remaining notes are on the crystal's structure and ground state.", "Er is calculated as trivalent, with its 4f electrons held in the core, so their moment and levels are left out. Its PAW file is pslibrary's, regenerated with an added f projector that was set by agreement with VASP.", "The gap in r²SCAN is usually too narrow, but the 4f levels that are left out, above all Pr's and Tb's, can really lie inside a wide gap, and make the real one narrower still.", "The ground state's values with spin–orbit coupling are our DFT code's without it, plus the changes that VASP finds in r²SCAN, since our DFT code can't add it with our PAW files that hold 4f electrons in the core."], "caution": "Some of these results are doubtful; see the notes after them.", "values": {"refractive_index_at_long_wavelengths": 1.96, "electronic_permittivity": 3.84, "refractive_index_at_589_nm": 2.0, "refractive_index_at_589_nm_by_polarisation": {"at 15° from b": 1.94, "at 20° from a": 2.01, "perpendicular to the ab plane": 2.05}, "birefringence_at_long_wavelengths": 0.098, "birefringence_at_589_nm": 0.107, "abbe_number": 31, "onset_of_direct_absorption_at_1_per_μm_eV": 4.59, "onset_above_band_gap_eV": 0.89, "onset_of_direct_absorption_at_10_per_μm_eV": 5.14, "direct_absorption_at_589_nm_per_μm": 0, "efficiency_of_an_ideal_solar_cell_0.5_μm_thick_by_direct_absorption_percent": 0.0}, "structure": {"cell": {"a": 6.923, "b": 7.189, "c": 10.793, "alpha": 102.31, "beta": 108.38, "gamma": 95.24}, "sites": [["Er", "2i", 0.1238, 0.3349, 0.235], ["Er", "2i", 0.1688, 0.0991, 0.7316], ["W", "2i", 0.2239, 0.8169, 0.133], ["W", "2i", 0.2675, 0.584, 0.6254], ["O", "2i", 0.0906, 0.0091, 0.1858], ["O", "2i", 0.1504, 0.7372, 0.9561], ["O", "2i", 0.1515, 0.6262, 0.1983], ["O", "2i", 0.1575, 0.7782, 0.704], ["O", "2i", 0.1604, 0.5006, 0.4462], ["O", "2i", 0.2295, 0.3906, 0.697], ["O", "2i", 0.4648, 0.3476, 0.3332], ["O", "2i", 0.4937, 0.8922, 0.2034], ["Br", "2i", 0.2354, 0.9866, 0.4786], ["Br", "2i", 0.313, 0.2771, 0.0165]], "relaxed_in": "r²SCAN", "starting_structure": "a calculated one from the Materials Project"}, "ground_state": {"method": "r²SCAN", "program": "our DFT code", "energy_above_hull_meV_per_atom": 0, "magnetic_order_without_4f_moments": "none"}, "notes_on_the_results": {"notes": ["Every transition is moved up by 0.77 eV, which makes the least direct gap 3.94 eV, as in HSE06. The band gap in HSE06 is 3.69 eV, and without phonons nothing is absorbed between the two.", "The transition across r²SCAN's least direct gap, at the zone-boundary point k = (0, 0.5, −0.5), is weak: its Kane energy 2|p|²/m is 0.02 eV, as a mean over polarisations. That is summed over the 2 transitions within about 0.03 eV of the lowest. The first transition at that point whose mean Kane energy is 1 eV or more lies 2.25 eV higher.", "Direct absorption that is under 1 per μm, but can still matter in a thick piece, begins at the least direct gap of 3.94 eV.", "The polarisations' onsets lie close together: their spread, from where one reaches 1 per μm to where all do, is 0.06 eV.", "Up to 11 eV, the mean ε₂, smoothed by 0.1 eV, has peaks of 5.5 at 6.8 eV and 5.2 at 8.4 eV.", "Spin–orbit coupling, which is left out, narrows the least direct gap by an estimated 0.08 eV, and may move the onsets by as much."]}, "run_times": {"this_property": ["Our DFT code, HSE06 single point with band energies (28 atoms, 24 k-points, bands at 4 k-points): 4.2 min on 32 vCPUs (AMD EPYC).", "Our DFT code, r²SCAN single point with independent-particle optics (28 atoms, 40 k-points, 20-point k-mesh for the optics, 250 bands, k·p interpolation between the k-points): 66 s on 16 vCPUs (AMD EPYC).", "Our DFT code, r²SCAN single point with independent-particle optics (28 atoms, 40 k-points, 1 k-point for the optics, 88 empty bands): 26 s on 16 vCPUs (AMD EPYC).", "Together these used 2.6 vCPU-hours."]}}